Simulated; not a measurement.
{"formula": "Ba2MnNpS5", "space_group": "Cmc2_1", "property": "relaxed structure and formation energy", "method": {"name": "r²SCAN+rVV10", "program": "dft", "known_error": "On compounds of Pa to Cm in our tests, with or without rVV10, it missed over 50 measured formation enthalpies by 0.07 to 0.08 eV per atom and 147 volumes by 2.2% on average."}, "notes": ["A learned potential took the relaxation's first steps, and DFT finished it. No distortion of lower symmetry was looked for, except any that an order of spins or orbitals brings, so the crystal may be unstable against one.", "The values with spin–orbit coupling rest on a further run, with no atom moved and the spins started along c. All the others leave it out. With Pa to Cm we haven't tested the coupling's effect on the formation energy against measurement, and it can differ much between functionals and between programs.", "The hull is built from a list of measured and predicted phases of these elements, in the same method. Most of those were relaxed by a learned potential and then loosely by DFT, which in a few left the potential's cell as it was.", "In our tests the cohesive energies of 22 transition metals missed by 0.4 eV per atom on average, and a compound carries its elements' errors in proportion.", "In our tests the cohesive energies of Th to Cm missed by up to 1 eV per atom.", "A label such as Ba1 counts that element's sites, in the structure's order.", "Our list of phases has no other structure of this formula, so none was compared.", "A partly filled 5f shell has several states in r²SCAN, and a calculation can end in one that is up to 0.1 eV per atom above the lowest, with another gap and another ranking of the magnetic orders.", "The moments on neptunium are the spins alone, without the orbital moment, which opposes the spin and is usually as large or larger. The real moments on neptunium, and their order, may be quite different, or they may vanish.", "Neptunium has no stable isotope, so this crystal is radioactive.", "r²SCAN+rVV10 can choose the wrong magnetic order, or give one to a crystal that really has none."], "caution": "Some of these results are doubtful; see the notes after them.", "structure": {"cell": {"a": 4.161, "b": 17.703, "c": 12.775}, "sites": [["Ba", "4a", 0, 0.1093, 0], ["Ba", "4a", 0, 0.1263, 0.3678], ["Mn", "4a", 0, 0.4471, 0.2468], ["Np", "4a", 0, 0.2037, 0.6674], ["S", "4a", 0, 0.0515, 0.6517], ["S", "4a", 0, 0.2901, 0.0288], ["S", "4a", 0, 0.3122, 0.309], ["S", "4a", 0, 0.3512, 0.6812], ["S", "4a", 0, 0.4969, 0.9107]], "relaxed_in": "r²SCAN+rVV10", "before_relaxation": {"source": "a calculated one from the Alexandria database", "space_group": "Cmc2_1", "cell": {"a": 4.181, "b": 17.895, "c": 12.953}, "sites": [["Ba", "4a", 0, 0.1134, 0], ["Ba", "4a", 0, 0.1255, 0.3615], ["Mn", "4a", 0, 0.442, 0.2528], ["Np", "4a", 0, 0.2004, 0.6641], ["S", "4a", 0, 0.0491, 0.6612], ["S", "4a", 0, 0.2947, 0.0282], ["S", "4a", 0, 0.3124, 0.3054], ["S", "4a", 0, 0.3475, 0.6781], ["S", "4a", 0, 0.4989, 0.9099]]}}, "values": {"formation_energy_eV_per_atom": -2.002, "energy_above_hull_meV_per_atom": 7, "cohesive_energy_eV_per_atom": 5.14, "band_gap_eV": 1.12, "gap_is_direct": true, "least_direct_gap_eV": 1.12, "density_g_per_cm3": 5.13, "volume_Å3_per_atom": 26.14, "magnetic_order": "antiferromagnetic", "kind_of_order_is_decided_in_this_method": true, "net_moment_μB_per_formula_unit": 0.0, "formation_energy_with_spin_orbit_eV_per_atom": -1.998, "band_gap_with_spin_orbit_eV": 1.05, "dimensions_of_bonding": 3, "is_polar": true, "nearest_neighbours_Å": {"Mn–S": 2.32, "Np–S": 2.62, "Ba–S": 3.06}, "neighbours": {"Ba1": "8 S at 3.10 to 3.49 Å", "Ba2": "8 S (7 at 3.06 to 3.38 and 1 at 3.86 Å) [1 more S at 4.19 Å]", "Mn": "4 S (1 at 2.32, 2 at 2.41 and 1 at 2.52 Å) [MnS₄, with angles of 97, 100, 117 and 119°]", "Np": "6 S at 2.62 to 2.77 Å [NpS₆ octahedron, angles 82 to 99°]", "S1": "2 Mn at 2.41 Å (119° apart), 1 Np at 2.70 Å and 2 Ba at 3.44 and 3.86 Å", "S2": "2 Np at 2.73 Å (99° apart) and 3 Ba (1 at 3.22 and 2 at 3.28 Å)", "S3": "1 Mn at 2.52 Å, 2 Np at 2.77 Å and 3 Ba (1 at 3.38 and 2 at 3.49 Å)", "S4": "1 Np at 2.62 Å and 4 Ba at 3.19 Å", "S5": "1 Mn at 2.32 Å and 4 Ba (2 at 3.06 and 2 at 3.10 Å)"}, "shortest_distances_of_other_pairs_Å": {"Mn–Np": 3.53, "Ba–Mn": 3.97}, "lowest_mixture_of_other_formulas": [{"formula": "BaNpS3", "space_group": "Pnma", "share_of_atoms": 0.556, "formation_energy_eV_per_atom": -2.157, "structure_is_by_analogy": true}, {"formula": "BaMnS2", "space_group": "Pnma", "share_of_atoms": 0.444, "formation_energy_eV_per_atom": -1.825, "structure_is_from": "the Materials Project"}], "energy_above_that_mixture_meV_per_atom": 7}, "notes_on_the_results": {"notes": ["Through its 8 S, Ba1 shares faces with 3 Ba, edges with 3 Ba, 2 Mn and 3 Np, and corners with 4 Ba, 2 Mn and 3 Np. Through its 8 S, Ba2 shares faces with 3 Ba and 1 Np, edges with 3 Ba and 2 Np, and corners with 4 Ba, 5 Mn and 2 Np. Through its 4 S, Mn shares edges with 2 Ba and 2 Np, and corners with 7 Ba and 2 Mn (Mn–S–Mn 119°). Through its 6 S, Np shares a face with 1 Ba, edges with 5 Ba, 2 Mn and 2 Np, and corners with 5 Ba.", "The formation energy is relative to bcc Ba, antiferromagnetic δ-Mn (lower in r²SCAN+rVV10 than its usual form), α-Np and orthorhombic S₈.", "In its magnetic order, a distortion shifts atoms by up to 0.01 Å, which is averaged out in the structure that is given.", "Its gap is called direct or indirect in the zone of the magnetic cell, which is twice as large as the crystal's primitive cell and folds its bands. r²SCAN puts the filled 5f levels of neptunium too high and the empty ones too low, so the real gap may be much wider than r²SCAN's."]}, "run_times": {"relaxation_and_ground_state": ["The learned potential PET-OMat, first guess at the structure, which DFT may not use (18 atoms): 9 s on 4 vCPUs (AMD EPYC).", "r²SCAN+rVV10 single point (18 atoms, 24 k-points, spin-polarised): 6.1 min on 4 vCPUs (Intel Xeon).", "r²SCAN+rVV10 single point, 20 runs (spin-polarised): from 33 s (18 atoms, 81 k-points, light settings) to 12 min (36 atoms, 40 k-points, light settings) on 16 vCPUs, summing to 86 min.", "r²SCAN+rVV10 single point, 2 runs (spin-polarised): 12 min (72 atoms, 20 k-points, light settings) and 21 min (36 atoms, 72 k-points) on 32 vCPUs.", "r²SCAN+rVV10 relaxation, 2 runs (spin-polarised): 12 min (18 atoms, 81 k-points, 9 steps) and 20 min (36 atoms, 12 k-points, 6 steps) on 16 vCPUs (Intel Xeon).", "r²SCAN+rVV10 single point with band energies, 3 runs (36 atoms, 72 k-points, spin-polarised): from 28 min (bands at 34 k-points) to 35 min (bands at 55 k-points) on 32 vCPUs (Intel Xeon), summing to 95 min.", "r²SCAN+rVV10 single point with band energies (36 atoms, 8 k-points, bands at 13 k-points, spin-polarised): 19 min on 16 vCPUs (Intel Xeon).", "r²SCAN+rVV10+SOC single point with band energies (36 atoms, 8 k-points, bands at 13 k-points): 21 min on 16 vCPUs (Intel Xeon).", "Together these used 111 vCPU-hours."]}}